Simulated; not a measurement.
{"formula": "CsBr", "space_group": "Pm-3m", "property": "the optical frequencies, with the atoms that move in each", "method": {"name": "lattice dynamics at Γ, starting from the crystal as relaxed in vdW-DF3-opt2", "program": "VASP 6.6.1", "run_in": "vdW-DF3-opt2", "as_run": ["VASP calculated the vibrations at Γ from displacements in vdW-DF3-opt2, for the relaxed crystal."], "in_general": "The harmonic frequencies at the zone centre of the primitive cell are calculated in the ground state's own method and magnetic order, for a metal or an insulator. They leave out the longitudinal shift, anharmonicity and the rest of the zone, so they can't show that a crystal is stable. Against 15 or more crystals' measurements, r²SCAN's and HSE06's highest frequency was typically 2 or 3% off, more if soft. Our DFT code gives the force constants, or VASP the forces on displaced atoms, from which our own scripts take them. The scripts impose the crystal's symmetry and the acoustic sum rule, and find the modes."}, "notes": ["VASP calculated the vibrations at Γ from displacements in vdW-DF3-opt2, for the relaxed crystal."], "structure": {"cell": {"a": 4.248}, "sites": [["Cs", "1a", 0, 0, 0], ["Br", "1b", 0.5, 0.5, 0.5]], "relaxed_in": "vdW-DF3-opt2", "starting_structure": "a measured one from the Crystallography Open Database"}, "values": {"lowest_optical_vibration_at_Γ_in_cm⁻¹": 77, "highest_vibration_at_Γ_without_the_longitudinal_shift_in_cm⁻¹": 77}, "notes_on_the_results": {"notes": ["Optical vibrations at Γ in cm⁻¹: 77 (×3). Its kinetic energy is 62% Br and 38% Cs. In a polar crystal these are the transverse frequencies.", "Each element's frequency in cm⁻¹, if one of its atoms moved in every primitive cell, all in step, with the other atoms held, as a root mean square over sites and directions: Cs 47 and Br 61. The root mean square of all the frequencies at Γ, with the three acoustic ones as zero, is 54 cm⁻¹."]}, "run_times": {"this_calculation": ["VASP, vdW-DF3-opt2 forces in one displaced cell for Γ phonons, 2 runs (2 atoms, 108 k-points): 19 to 21 s each on 16 vCPUs."]}}